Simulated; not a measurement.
{"formula": "Er2CoGe2", "space_group": "C2/m", "property": "electric field gradients and quadrupole couplings", "method": {"name": "r²SCAN", "program": "our DFT code", "known_error": "In our tests on 74 crystals, none a known magnet or with a U, 83 quadrupole couplings lay typically 10% from the measured ones, but small ones can be far off, and in four salts with nearly degenerate d orbitals Fe's Mössbauer splittings were mostly 1.6 to 3 times too large."}, "notes": ["The gradients are for atoms at rest. Vzz is the tensor's principal value of largest size. A coupling is the size of eQVzz/h, for the isotope's tabulated quadrupole moment Q (Stone, IAEA, INDC(NDS)-0833, 2021). A site's number counts its element's sites in the structure's order.", "The gradients are those of the magnetic state, whose order, uneven filling of the orbitals or slight distortion can give a site a gradient or an asymmetry that the structure's symmetry forbids. Where it makes a site's atoms differ, the largest is given. An NQR line leaves out the hyperfine field of that order, which would split it.", "In our tests on five metals of lanthanides with 4f in the core, each relaxed in both codes, our DFT code's and VASP's gradients at atoms other than the lanthanide and Pt differed by up to a quarter, and small ones and their asymmetries by more.", "Any hyperfine field from the 4f moments of Er is left out.", "The remaining notes are on the crystal's structure and ground state.", "Er is calculated as trivalent, with its 4f electrons held in the core, so their moment and levels are left out. Its PAW file is pslibrary's, regenerated with an added f projector that was set by agreement with VASP.", "r²SCAN puts the magnetic metals Cr, Fe and Co too low in energy beside many of their compounds, so one that has been made can seem unstable, most of all where that element is among its competing phases."], "caution": "Some of these results are doubtful; see the notes after them.", "structure": {"cell": {"a": 10.3, "b": 4.139, "c": 10.07, "beta": 117.36}, "sites": [["Er", "4i", 0.0081, 0, 0.3334], ["Er", "4i", 0.1896, 0, 0.1158], ["Co", "4i", 0.2745, 0, 0.6589], ["Ge", "4i", 0.3434, 0, 0.4391], ["Ge", "4i", 0.4849, 0, 0.1206]], "relaxed_in": "r²SCAN", "starting_structure": "a calculated one from the Materials Project"}, "values": {"sites": {"Er1": {"Vzz_1e21_V_per_m2": null}, "Er2": {"Vzz_1e21_V_per_m2": null}, "Co": {"Vzz_1e21_V_per_m2": 3.57, "asymmetry": 0.7, "Vzz_axis": "towards a neighbouring Ge", "isotope": "59Co", "quadrupole_coupling_size_MHz": 36.3, "highest_NQR_line_MHz": 7.37}, "Ge1": {"Vzz_1e21_V_per_m2": 11.5, "asymmetry": 0.56, "isotope": "73Ge", "quadrupole_coupling_size_MHz": 54.6, "highest_NQR_line_MHz": 8.86}, "Ge2": {"Vzz_1e21_V_per_m2": 10.2, "asymmetry": 0.01, "isotope": "73Ge", "quadrupole_coupling_size_MHz": 48.4, "highest_NQR_line_MHz": 8.07}}}, "ground_state": {"method": "r²SCAN", "program": "our DFT code", "energy_above_hull_meV_per_atom": 15, "magnetic_order_without_4f_moments": "antiferromagnetic"}, "notes_on_the_results": {"notes": ["In 10²¹ V/m², Vzz comes out as −7.3 (asymmetry 0.40) at Er1 and −4.81 (asymmetry 0.20) at Er2. That isn't given as a value, since the 4f electrons are frozen as a round shell, which leaves out their own gradient.", "By Löwdin's projections, Co's d orbitals hold 7.93 electrons, and dxy + dx²−y² − (dxz + dyz)/2 − dz² is −0.01, with z along the axis of Vzz. These counts move charge from anions to cations, so they compare only between sites with like neighbours, and to about 0.03 electron. A positive imbalance makes Vzz more positive, but uneven p orbitals, which aren't counted, often outweigh it.", "At Ge1 and Ge2, a coarser mesh of k-points may change the gradient by up to a quarter, or by 0.04 × 10²¹ V/m² where it is small.", "The remaining notes are on the crystal's structure and ground state.", "DFT often gives a metal weak moments, outside its 4f shells, that the real one lacks, so this one's may not be real."]}, "run_times": {"this_property": ["Our DFT code, r²SCAN single point with electric field gradients, 2 runs (20 atoms, spin-polarised): 5.1 min (264 k-points) and 9.2 min (504 k-points) on 16 vCPUs (AMD EPYC).", "Our DFT code, r²SCAN single point, 2 runs (20 atoms, 240 k-points, spin-polarised): 3.9 to 6.4 min each on 16 vCPUs (AMD EPYC).", "Together these used 6.6 vCPU-hours."]}}